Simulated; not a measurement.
{"formula": "V2Pd8Ag", "space_group": "C2/m", "property": "plasma frequency and Fermi velocity", "method": {"name": "r²SCAN", "program": "The DFT code and BoltzTraP2 26.3.1", "known_error": "In our tests on 28 metals, its plasma frequencies missed the measured ones by 13% in the median and were mostly too high, most of all in the magnets Fe and FeSn, at 1.7 and 2.6 times the measured."}, "notes": ["BoltzTraP2 interpolated the bands from 7352 irreducible k-points. The sums over the Fermi surface are at 300 K, without spin–orbit coupling. The plasma frequency is Drude's, unscreened. All electrons are taken to have one mean free path λ, which isn't calculated. Correlations that make electrons heavier are left out.", "These are the figures of the magnetic order that is given, and can change much with that order.", "The remaining notes are on the crystal's structure and ground state.", "r²SCAN can give a metal moments that are too large, or that the real one lacks, and can choose the wrong order."], "caution": "The crystal's structure or ground state is in some doubt; see the notes after the results.", "values": {"plasma_frequency_eV": 3.33, "rms_fermi_velocity_1e5_m_per_s": 2.86, "resistivity_times_mean_free_path_1e-16_ohm_m2": 15.2, "lowest_plasma_frequency_eV": 3.13, "highest_plasma_frequency_eV": 3.71, "resistivity_times_mean_free_path_along_best_axis_1e-16_ohm_m2": 13.1, "resistivity_times_mean_free_path_along_worst_axis_1e-16_ohm_m2": 17.4, "spin_polarisation_of_current_percent": -31}, "structure": {"cell": {"a": 13.966, "b": 3.933, "c": 6.213, "beta": 106.11}, "sites": [["V", "4i", 0.2747, 0, 0.3524], ["Pd", "4i", 0.0999, 0, 0.464], ["Pd", "4i", 0.183, 0, 0.9155], ["Pd", "4i", 0.3547, 0, 0.7969], ["Pd", "4i", 0.4523, 0, 0.2769], ["Ag", "2a", 0, 0, 0]], "relaxed_in": "r²SCAN", "starting_structure": "a calculated one from the Alexandria database"}, "ground_state": {"method": "r²SCAN", "program": "dft", "energy_above_hull_meV_per_atom": 28, "magnetic_order": "ferromagnetic", "kind_of_order_is_decided_in_this_method": false}, "notes_on_the_results": {"notes": ["The plasma frequency is 3.71 eV at 10° from c, 3.14 at 10° from the normal to the bc plane and 3.13 along b, with a root mean square of 3.33.", "The resistivity times λ is 13.1 × 10⁻¹⁶ Ω m² at 10° from c, 15.7 along b and 17.4 at 10° from the normal to the bc plane, with a harmonic mean of 15.2.", "The mean plasma frequency is 1.96 eV for the majority spin and 2.70 eV for the minority spin, which add in squares. In these sums the two spins have 0.56 and 0.22 states per eV and atom, with root-mean-square velocities of 1.98 and 4.35 × 10⁵ m/s. With one relaxation time, the current's spin polarisation is 31%, in favour of the minority spin.", "The remaining notes are on the crystal's structure and ground state.", "The magnetic order is undecided, since the lowest states are too close to rank with confidence."]}, "run_times": {"this_property": ["r²SCAN single point with band energies, 35 runs (11 atoms, 640 k-points, spin-polarised): from 34 s (bands at 316 k-points) to 2.3 min (bands at 387 k-points) on 16 vCPUs, summing to 32 min.", "BoltzTraP2, band interpolation and Boltzmann transport, 4 runs (11 atoms): from 5 s (15 bands, 128 irreducible k-points) to 44 s (16 bands, 2,740 irreducible k-points) on 4 vCPUs (AMD EPYC), summing to 62 s.", "BoltzTraP2, band interpolation and Boltzmann transport (11 atoms, 17 bands, 7,352 irreducible k-points): 3.0 min on 32 vCPUs (Intel Xeon).", "Together these used 10 vCPU-hours."]}}